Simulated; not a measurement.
{"formula": "YNiB4", "space_group": "Cmmm", "property": "relaxed structure and formation energy", "method": {"name": "r²SCAN", "program": "dft", "known_error": "On alloys and other crystals with few anions or none in our tests, it missed measured formation enthalpies by 0.05 eV per atom and volumes by 1.5% on average. Its competing phases and elements may have used any of our builds. Put on one zero, their energies agreed within 0.13 meV per atom in nine of ten, but about one magnetic run in fifty ended in another state."}, "notes": ["A learned potential took the relaxation's first steps, and DFT finished it. No distortion of lower symmetry was looked for, except any that an order of spins or orbitals brings, so the crystal may be unstable against one.", "The hull is built from a list of measured and predicted phases of these elements, in the same method. Most of those were relaxed by a learned potential and then loosely by DFT, which in a few left the potential's cell as it was.", "In our tests the cohesive energies of 22 transition metals missed by 0.4 eV per atom on average, and a compound carries its elements' errors in proportion.", "The states at the Fermi level are averaged over about 0.1 eV.", "A label such as B1 counts that element's sites, in the structure's order.", "The formation energy is relative to hcp Y (ferromagnetic in r²SCAN, unlike the real metal; the moments lower that metal by about 40 meV per Y atom), ferromagnetic fcc Ni and α-rhombohedral B.", "This is the lowest state found from 14 collinear starts."], "structure": {"cell": {"a": 7.27, "b": 9.305, "c": 3.41}, "sites": [["Y", "4i", 0, 0.1996, 0], ["Ni", "4g", 0.3237, 0, 0], ["B", "4h", 0.128, 0, 0.5], ["B", "4j", 0, 0.4085, 0.5], ["B", "8q", 0.2228, 0.3454, 0.5]], "relaxed_in": "r²SCAN", "before_relaxation": {"source": "a calculated one from the Alexandria database", "space_group": "Cmmm", "cell": {"a": 7.286, "b": 9.319, "c": 3.425}, "sites": [["Y", "4i", 0, 0.1994, 0], ["Ni", "4g", 0.3236, 0, 0], ["B", "4h", 0.1274, 0, 0.5], ["B", "4j", 0, 0.4085, 0.5], ["B", "8q", 0.2234, 0.3449, 0.5]]}}, "values": {"formation_energy_eV_per_atom": -0.566, "energy_above_hull_meV_per_atom": 66, "cohesive_energy_eV_per_atom": 6.16, "band_gap_eV": 0.0, "states_at_fermi_level_per_eV_per_atom": 0.33, "unenhanced_sommerfeld_coefficient_mJ_per_K2_per_mol_of_atoms": 0.78, "density_g_per_cm3": 5.49, "volume_Å3_per_atom": 9.61, "magnetic_order": "none", "dimensions_of_bonding": 3, "is_polar": false, "nearest_neighbours_Å": {"B–B": 1.7, "Ni–B": 2.22, "Y–B": 2.59}, "neighbours": {"Y": "14 B at 2.59 to 2.72 Å, 4 Ni (2 at 3.00 and 2 at 3.08 Å) and 2 Y at 3.41 Å", "Ni": "10 B (2 at 2.22, 4 at 2.26 and 4 at 2.30 Å), 1 Ni at 2.56 Å and 4 Y (2 at 3.00 and 2 at 3.08 Å)", "B1": "3 B (2 at 1.80 and 1 at 1.86 Å), 2 Ni at 2.22 Å and 4 Y at 2.69 Å", "B2": "3 B (1 at 1.70 and 2 at 1.72 Å), 4 Ni at 2.30 Å and 2 Y at 2.59 Å", "B3": "3 B (1 at 1.72, 1 at 1.80 and 1 at 1.82 Å), 2 Ni at 2.26 Å and 4 Y (2 at 2.67 and 2 at 2.72 Å)"}, "lowest_mixture_of_other_formulas": [{"formula": "YB4", "space_group": "P4/mbm", "share_of_atoms": 0.513, "formation_energy_eV_per_atom": -0.66, "structure_is_from": "the Materials Project"}, {"formula": "YNi12B6", "space_group": "R-3m", "share_of_atoms": 0.244, "formation_energy_eV_per_atom": -0.398, "structure_is_from": "the Materials Project"}, {"formula": "Y4NiB14", "space_group": "P4/mnc", "share_of_atoms": 0.244, "formation_energy_eV_per_atom": -0.675, "structure_is_by_analogy": true}], "energy_above_that_mixture_meV_per_atom": 34}, "notes_on_the_results": {"notes": ["The crystal lies 66 meV per atom above another structure of this formula, one from the Materials Project in space group I4/mmm. That structure has a formation energy of −0.631 eV per atom and 10.0 Å³ per atom, and is listed with 24 atoms in its primitive cell. On its own mesh of k-points, that structure's gap is zero in r²SCAN. The Materials Project or the COD lists a sample in that space group."]}, "run_times": {"relaxation_and_ground_state": ["The learned potential PET-OMat, first guess at the structure, which DFT may not use (12 atoms): 10 s on 4 vCPUs (AMD EPYC).", "r²SCAN single point, 11 runs (12 atoms): from 6 s (288 k-points, light settings) to 33 s (250 k-points, spin-polarised, light settings) on 4 vCPUs (Intel Xeon), summing to 2.8 min.", "r²SCAN single point, 12 runs (spin-polarised): from 13 s (24 atoms, 144 k-points, light settings) to 47 s (12 atoms, 784 k-points) on 16 vCPUs (Intel Xeon), summing to 4.0 min.", "r²SCAN relaxation (12 atoms, 336 k-points, 6 steps): 12 s on 16 vCPUs (Intel Xeon).", "r²SCAN single point with band energies (12 atoms, 384 k-points, bands at 322 k-points): 10 s on 16 vCPUs (Intel Xeon).", "Together these used 83 vCPU-minutes."]}}